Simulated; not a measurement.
{"film": "Pt", "face": "Pt(111)", "precursor": "PtF6", "co_reactants": ["CH3CH2OH"], "about": "A calculated cycle of thermal atomic layer deposition (ALD), in growth on one face of the film itself, so it says nothing of nucleation on another material. Its values are calculated, and use a measurement only where they say so. The precursor and the process may never have been tried, and volatility wasn't calculated. * marks an adsorbed species, (g) a gas and (s) a solid. Formulas show which atoms are joined, and no multiple bonds.", "caveat": "In rev-vdW-DF2's tests of this slab with Cl, CO and an adatom, a finer k-mesh than the energies' moved an energy of adsorption by up to 0.02 eV (1.5%), a wider cell (where the site was the same) by 0.03 eV (1.7%), and more held layers by 0.04 eV (2.7%), where the percentages are of those energies' mean size.", "series": ["Thermal ALD on Pt(111) with CH3CH2OH, in which the metal's precursor changes", "Thermal ALD on Pt(111) from PtF6, in which the co-reactant changes", "Thermal ALD from PtF6 and CH3CH2OH, in which the film or its face changes"], "conditions": "PtF6 at 10 Pa for 2 s, then CH3CH2OH at 100 Pa for 10 s, each followed by 5 s in vacuum.", "method": {"slab": "The slab was cut from the crystal at rev-vdW-DF2's lattice (a = 3.954 Å), and is 6.8 Å thick, with its lowest 50% of atoms held.", "dft": "Plane-wave PAW DFT in our DFT code. Each adsorbed fragment and each step was calculated alone on a slab about 11 to 14 Å wide. Learned potentials proposed poses and paths, and rev-vdW-DF2 gave the structures and the adsorbates' harmonic vibrations. r²SCAN+rVV10, optB88-vdW and RPBE are single points on those. optB88-vdW is close kin to rev-vdW-DF2, so their agreement shows little. RPBE has no dispersion, and can leave a molecule unbound on those structures, which acts as a false barrier to its landing, so its kinetics means little for bulky precursors.", "network": "The steps were listed by rule: the loss of each ligand, the scissions of small fragments, chosen transfers of H and of ligands, and the ways to volatile products. A step outside that list may be faster. A metal complex or silane that any of our cycles doses is taken only in the pose in which it lands, even where a step makes it on the face. Some have a form that is lower by 0.2 to about 2 eV, so such a step can be far too slow. A larger ligand breaks down only by the one or two routes that a rough search with the learned potential PET-MAD found easiest, and takes H in one order. That choice matters: for one Ru precursor, adding other cycles' carbon fragments cut the growth 7 to 600 times, and the precursor's own deposition thousands of times.", "rates": "Harmonic transition-state theory, on the adsorbates' own modes less a saddle's lowest, with those under 50 cm⁻¹ raised to that, and ideal gases with their full entropy. There's no tunnelling, and equivalent paths count once. Diffusion and a molecule's landing in its adsorbed state are assumed to have no barrier. An atom joins or leaves a solid, with no barrier, as a bare adatom. On a flat face a lone one usually lies well above the solid, so the last ligand may leave more easily at a real step or island. A metal atom can also do so with one of the face's O, as at a kink, and in a further run with one halogen. Either can give etching, which may or may not be real. Where DFT's layers of a compound film's own elements, or of Al or Zn, gather into islands, atoms also pass straight between those and the solids, which can speed etching as well as growth, though a step's values are a lone adatom's. Other atoms first have to leave theirs.", "simulation": "Our own mean-field rate equations, with 15 sites a nm² and nothing fitted to measurements, ran from the clean face for up to 100 cycles. Residues can go on building up for thousands, so even a growth that isn't marked as still changing may later fall, or stop. By-products never return, one with a metal, Si or B but no C or H leaves no faster than its vapour pressure in that functional allows (where it isn't also a reactant, and the calculated solids and 100 Pa of O2 can make it up; RPBE's is often many powers of ten above the others', and can give false etching), and the face keeps its structure. In a cycle, residues stay on top and block the face, and a solid that their chemical potentials favour is only noted. The precursor was also run by itself, on the steps that all its cycles on this face share, and once more with its metal's carbides, nitrides, oxides and phosphides free to grow and one atomic layer of the film within reach. Any carbon of its own can also become graphite, with no barrier, in a third such run, and in no other. In those three its own O, and its N except on a nitride, are crowded as its other fragments are. No other solid has a surface of its own, so the model can miss the growth of an oxide that ends a real window. The cycles ended sooner only where they repeated exactly, or were very slow to integrate. Any others are marked as still changing if their deposit varied by over 5% plus 0.005 atoms a nm² in the last 30, unless they swing. A swing's mean can depend on the time steps. Bare foreign adatoms that are under 1e-20 a site name no solid, unless the face also holds islands of them, or bare carbon chains.", "crowding": "A fragment's binding weakens as in DFT's layers of it, or of one with the same two or more atoms other than H, and steeply beyond the densest, which a small cell can make too sharp for a large ligand. Any other, and NH3, is raised by the layer's spreading pressure times its van der Waals footprint, and if it's volatile by at most its binding. Any attraction in DFT's layers is left out, unless single atoms gather into islands. A gas with a calculated vapour pressure counts as volatile above 1e-4 Pa, a sharp switch that can itself start or stop the growth. Only this cycle's own layers lend their curves, so another cycle on this face may crowd the same fragment differently. A molecule that may lie on top of the layer takes almost no room, so one that evaporates slowly can pile up past a layer. A metal complex's saddle is raised as its reactants are, and any other by the mean of its two sides. There are no hydrogen bonds between unlike species, so NH3 and H2O are hindered too much. In 5678 of our rev-vdW-DF2 calculations of a fragment or a saddle in a layer of another, made after this rule was chosen, the mean rise was 0.52 eV, and 0.80 eV by this rule, whose mean error was 0.50 eV (77% of the rises' mean size). 40% of those layers were of O, CO, Cl or F, and 75% on pure metals. A full layer can jam, since a step's products need their whole size in it, which can give a false lack of growth. Growth can be very sensitive to those sizes: making one residue 7% smaller cut one cycle's a hundredfold, and giving fragments that differ only in H their own sizes, in place of one, moved some onsets by over 200 K, in several functionals alike. The model also assumes that H crowds only H, that bare metal atoms crowd only each other, that a co-reactant's own O, N, halogen, Si, B, Al or Zn species crowd only each other (but for O beside a halide or oxide precursor), and that all the rest crowd each other. In DFT's layers those groups do crowd each other. The assumption stands in for a real layer's defects and for reactions on top of it, so the groups' amounts can add up to more than a real face holds. One further run has a single group. Where a layer was calculated in two cells, and its lone fragment binds more strongly in the wider one than in the narrower, that gain is left out, as is any smaller repulsion."}, "checks_against_measurements": ["This model missed our pass mark against published processes (70% of each outcome right, and temperatures within 50 K, better than guessing their median and 75% in order). So did an earlier version, whose cases guided its changes. It ran at its own doses, on flat faces, and is fitted to no case, but wasn't built blind to any. Growth counted, self-limited or not, at any temperature that the paper tried, unless one foreign solid stayed favoured. The figures are rev-vdW-DF2's. Its new cases are too few for a pass. Of 6 processes that grew the metal, it grew it in 3, but all of those are just old cases with one more dose. In 6 that grew an oxide or a nitride, it grew no metal, but nothing else either. For 7 precursors, its temperatures of decomposition were a mean 219 K from the published ones (42% of the absolute temperature; +162 K with its sign), or 120 K (23%; +40 K) if their carbon can become graphite, against 85 K for guessing their median. Many of the published ones are only upper bounds, and one is disputed. On the old cases, which are no test of the changes, it grew the metal in 19 of the 24 that did (RPBE in 4, and rev-vdW-DF2 in 2 if every adsorbate crowds every other), and wrongly in 3 of the 11 that didn't. It was off by 78 K (16%; +58 K) in 18 lowest reported temperatures of growth, against 47 K for guessing, and by 267 K (50%; +255 K) in 8 of decomposition, or 126 K (24%; +37 K) with graphite, against 86 K. Temperatures outside 50 to 650 °C count as those ends, and without graphite 9 of the 15 precursors didn't decompose below 650 °C. Most of the processes that grew the metal burn the ligands of Ru, Rh or Ir, and none confirms the model's growth from a chloride, or of a silicide or an aluminide.", "The model also missed our pass mark on published processes for Co, Cu, Ni, Pt, W and four nitrides, with no silicide or aluminide among them. They were listed beforehand, but the model was then changed after runs on closely related cycles, and a few weren't calculated. In rev-vdW-DF2 it grew the metal in 13 of 15 that did (7 if every adsorbate crowds every other, and 4 in RPBE), though two of those were only a Cu precursor's own decomposition. The count stayed at 13 until more of nitrogen's steps were added, which made it 14, but that came after these results had been seen, so the gain is no test. It grew the metal in just 2 of 12 more that had been set aside as poorer tests. It grew a conducting nitride in 2 of 10 that did, and only from 450 °C. Of 28 that gave an oxide, another nitride or nothing, it wrongly grew the conductor in 11 (4 with that crowding), and nothing in 14. With O₂ or O₃ as the only co-reactant, all 12 processes of Co, Cu, Ni and W really gave oxides, but it gave the metal in 7. It was off by a mean 122 K (23% of the absolute temperature; +89 K with its sign) in 11 lowest reported temperatures of growth, most of all on the nitrides, against 79 K for guessing their median. In 11 temperatures of decomposition, many only bounds and none on Cu or Ni, it was off by 264 K (51%; +264 K), or 135 K (26%; +84 K) with graphite, against 66 K. Those figures count as 650 °C the 2 that didn't grow below that, and the 7 that didn't decompose (1 with graphite).", "Against the tabulated enthalpies of 26 whole reactions of 12 precursors (halides, carbonyls and RuO₄), for each molecule of precursor, the mean absolute error was 1.57 eV (47% of the mean size) in rev-vdW-DF2, 1.59 (47%) in r²SCAN+rVV10, 1.94 (57%) in optB88-vdW and 1.76 (52%) in RPBE. Every one was too far uphill in every method, so the methods' spread doesn't show this error. VASP repeated three of them in all but RPBE, and was a further 0.05 to 0.36 eV uphill (2% to 13% of the error). In rev-vdW-DF2, 93 differences between them of over 0.3 eV (5.1 on average) were 15% off, and 95% had the right sign. So rev-vdW-DF2 missed our pass mark (0.5 eV and 15%). For 3 that burn two precursors' ligands, the mean absolute error was 5.53 eV (8.9% of the mean size) in rev-vdW-DF2, 4.46 (7.1%) in r²SCAN+rVV10, 5.67 (9.1%) in optB88-vdW and 4.88 (7.8%) in RPBE. So rev-vdW-DF2 missed our pass mark (the same).", "Against 15 barriers of small molecules on Ru, Rh, Ir and NiAl, derived from measurements (three are those of functionals that match molecular beams, one of them RPBE), the mean absolute error was 0.41 eV (46% of the mean size) in rev-vdW-DF2, 0.50 (55%) in r²SCAN+rVV10, 0.35 (39%) in optB88-vdW and 0.16 (18%) in RPBE. On average rev-vdW-DF2 put the 7 from the gas 0.56 eV (77%) too low, the 5 splittings on the surface 0.29 eV (31%) too low and the 3 recombinations 0.28 eV (22%) too high. In rev-vdW-DF2, 29 differences between them of over 0.2 eV (0.87 on average) were 58% off, and 86% had the right sign. So rev-vdW-DF2 missed our pass mark (0.2 eV and 25%, with differences under 50% off and 85% right in sign). RPBE met it. Trends between faces are barely tested. No measured case had a halogen, a precursor or a large ligand, or was on Mo or a silicide.", "Against 9 binding energies of H, O and small molecules on Ru, Rh and Ir, derived from measurements, the mean absolute error was 0.33 eV (29% of the mean size) in rev-vdW-DF2, 0.49 (43%) in r²SCAN+rVV10, 0.33 (29%) in optB88-vdW and 0.29 (25%) in RPBE. In rev-vdW-DF2, all of them were too strong. RPBE's error is mostly that of NH₃ and two alkanes, which it binds too weakly or not at all. In rev-vdW-DF2, 7 differences between them of over 0.2 eV (0.61 on average) were 25% off, and 100% had the right sign. So rev-vdW-DF2 missed our pass mark (0.2 eV and 25%, with differences under 50% off and 85% right in sign). Trends between faces are barely tested. No measured case had a halogen, a precursor or a large ligand, or was on Mo or a compound."], "this_network": {"fragments": 53, "steps": {"with a saddle": 74, "with no saddle on their lowest proposed path": 2, "with an estimated top": 3, "dropped, since a fragment of theirs falls apart by itself": 1, "left out for want of a value": 1}, "layers": 11, "left_out": ["CH3OH* → CH3* + OH*"]}, "how_steps_are_given": "Each functional's list is the reaction energy and the barrier (electronic, in eV), and log10 of the rate constant per second at 200, 300 and 400 °C. All are for the bare face, and count from reactants that lie apart, so crowding changes them. A rate is the constant times each reactant's coverage, and a landing's is for one site at its dose's pressure. The bonds and the prefactor are rev-vdW-DF2's, and the prefactor goes with the electronic barrier at 300 °C. The lists of fastest steps rank only scissions, chosen transfers and desorption, and not additions or most other reverse steps, which may be faster.", "cycle": {"simulation": "rev-vdW-DF2's at 100 °C", "outcome": "self-limited growth, with solid C favoured", "its last cycle's balance for each Pt atom, to two figures, without traces but with side reactions, which an endless supply of gas can make huge": "2 PtF6(g) + 3.5 CH3CH2OH(g) → Pt(s) + PtF4(g) + 2.2 CH3CHO(g) + 0.63 C2H2(g) + 1.3 CO(g) + 1.4 H2(g) + 8.1 HF(g)", "doubt": "For its gases to leave at 100 °C, the model's crowding has to weaken their binding: PtF4's by at least 1.4 eV and C2H2's by at least 1.3 eV. On a real face they may stay, or react in another way.", "route": "One closed route along that cycle's net flows, for one unit of Pt. Others run beside it, so its net reaction needn't be the balance.", "net": {"reaction": "PtF6(g) + 3 CH3CH2OH(g) → Pt(s) + 3 CH3CHO(g) + 6 HF(g)", "electronic energy, and free energy at 200, 300 and 400 °C with each gas at 1 bar, in eV": {"rev-vdW-DF2": [-5.93, -9.79, -10.5, -11.22], "r²SCAN+rVV10": [-5.69, -9.55, -10.26, -10.98], "optB88-vdW": [-5.74, -9.6, -10.31, -11.03], "RPBE": [-6.25, -10.11, -10.83, -11.55]}, "agreement": "The functionals agree on the sign at 300 °C, where they differ by up to 0.57 eV, or 5% of its mean size.", "by_other_methods": {"about": "Enthalpy at 298 K, partly from measurement. The gases and the solid's free atoms are in each method, in Gaussians, with rev-vdW-DF2's vibrations. The atoms condense by their elements' measured enthalpies of sublimation (CRC Handbook, 2000), and a compound forms from its elements in rev-vdW-DF2. It has no spin–orbit coupling, whose lowering of a heavy atom would put deposition further downhill. No rate or simulation uses it. Against the tabulated enthalpies of 12 reductions of gaseous halides and oxides by H₂, the mean absolute error was 0.46 eV (20% of the mean size) in ωB97M-V, 0.55 (23%) in ωB97M(2) and 0.35 (15%) in CCSD(T). So ωB97M-V missed our pass mark (0.5 eV and 15%). On the 26 reactions by which the slabs' methods were checked, the mean absolute error was 0.72 eV (21% of the mean size) in ωB97M-V, 0.85 (25%) in ωB97M(2) and 0.32 (9.4%) in CCSD(T). On the 3 that burn ligands, the mean absolute error was 1.68 eV (2.7% of the mean size) in ωB97M-V, 1.68 (2.7%) in ωB97M(2) and 0.32 (2.1%) in CCSD(T) (on the 1 that gave a value). No scored case had Rh or Ir.", "enthalpy_at_25_°C_eV": {"CCSD(T)": -9.31, "ωB97M-V": -9.0, "ωB97M(2)": -8.54}}}, "doses": [{"dose": "PtF6", "sum": "PtF6(g) → PtF6*", "steps": [{"step": "PtF6(g) → PtF6*", "rev-vdW-DF2": [-3.24, 0.0, 3.7, 3.6, 3.6], "r²SCAN+rVV10": [-4.02, 0.0, 3.7, 3.6, 3.6], "optB88-vdW": [-3.43, 0.0, 3.7, 3.6, 3.6], "RPBE": [-2.19, 0.0, 3.7, 3.6, 3.6]}]}, {"dose": "CH3CH2OH", "sum": "PtF6* + 3 CH3CH2OH(g) → Pt(s) + 3 CH3CHO(g) + 6 HF(g)", "steps": [{"step": "CH3CH2OH(g) → CH3CH2OH*", "times": "3", "rev-vdW-DF2": [-0.68, 0.0, 5.1, 5.0, 5.0], "r²SCAN+rVV10": [-0.87, 0.0, 5.1, 5.0, 5.0], "optB88-vdW": [-0.73, 0.0, 5.1, 5.0, 5.0], "RPBE": [0.12, 0.12, 0.0, 0.4, 0.7]}, {"step": "PtF6* + H* → PtF5* + HF*", "note": "Its top isn't a converged saddle, but is held where a learned potential's was.", "rev-vdW-DF2": [-0.76, 0.47, 8.3, 9.1, 9.7], "r²SCAN+rVV10": [-0.64, 0.62, 6.7, 7.8, 8.6], "optB88-vdW": [-0.78, 0.45, 8.5, 9.3, 9.9], "RPBE": [-0.73, 0.44, 8.6, 9.4, 9.9], "log10_prefactor": 13.3}, {"step": "PtF5* → PtF4* + F*", "rev-vdW-DF2": [-0.47, 0.52, 7.6, 8.5, 9.2], "r²SCAN+rVV10": [-0.53, 0.6, 6.8, 7.9, 8.6], "optB88-vdW": [-0.47, 0.52, 7.6, 8.6, 9.2], "RPBE": [-0.43, 0.59, 6.8, 7.9, 8.7], "bonds_at_the_saddle": "Pt–F 2.41 Å", "log10_prefactor": 13.1}, {"step": "PtF4* → PtF3* + F*", "rev-vdW-DF2": [-0.02, 0.63, 6.2, 7.3, 8.2], "r²SCAN+rVV10": [0.02, 0.65, 6.0, 7.2, 8.0], "optB88-vdW": [0.05, 0.69, 5.6, 6.9, 7.8], "RPBE": [-0.09, 0.68, 5.6, 6.9, 7.8], "bonds_at_the_saddle": "Pt–F 2.40 Å", "log10_prefactor": 12.9}, {"step": "PtF3* → PtF2* + F*", "rev-vdW-DF2": [0.32, 0.92, 3.0, 4.7, 5.9], "r²SCAN+rVV10": [0.26, 0.87, 3.6, 5.2, 6.3], "optB88-vdW": [0.32, 0.91, 3.2, 4.8, 6.0], "RPBE": [0.42, 1.13, 0.8, 2.9, 4.3], "bonds_at_the_saddle": "Pt–F 2.33 Å", "log10_prefactor": 12.8}, {"step": "PtF2* → PtF* + F*", "rev-vdW-DF2": [-0.01, 0.28, 10.3, 10.8, 11.2], "r²SCAN+rVV10": [0.13, 0.45, 8.5, 9.3, 9.9], "optB88-vdW": [0.04, 0.3, 10.1, 10.7, 11.1], "RPBE": [-0.24, 0.06, 12.6, 12.7, 12.8], "bonds_at_the_saddle": "Pt–F 2.04 Å", "log10_prefactor": 13.3}, {"step": "CH3CH2OH* + F* → CH3CH2O* + HF*", "times": "3", "rev-vdW-DF2": [-0.04, 0.0, 13.0, 13.1, 13.1], "r²SCAN+rVV10": [-0.08, 0.0, 13.0, 13.1, 13.1], "optB88-vdW": [0.01, 0.01, 13.0, 13.1, 13.1], "RPBE": [0.06, 0.06, 12.5, 12.3, 12.2], "bonds_at_the_saddle": "O–H 1.40 Å, H–F 1.02 Å", "log10_prefactor": 13.1}, {"step": "CH3CH2O* → CH3CHO* + H*", "times": "3", "rev-vdW-DF2": [-0.4, 0.18, 12.6, 12.7, 12.8], "r²SCAN+rVV10": [-0.46, 0.3, 11.4, 11.7, 11.9], "optB88-vdW": [-0.3, 0.2, 12.4, 12.5, 12.6], "RPBE": [-0.28, 0.0, 13.0, 13.1, 13.1], "bonds_at_the_saddle": "C–H 1.42 Å", "log10_prefactor": 14.3}, {"step": "CH3CHO* → CH3CHO(g)", "times": "3", "rev-vdW-DF2": [0.59, 0.59, 12.4, 13.1, 13.1], "r²SCAN+rVV10": [0.92, 0.92, 8.9, 10.4, 11.5], "optB88-vdW": [0.57, 0.57, 12.6, 13.1, 13.1], "RPBE": [-0.46, 0.0, 13.0, 13.1, 13.1], "log10_prefactor": 18.3}, {"step": "PtF* + H* → Pt* + HF*", "note": "Its top is the highest of several saddles.", "rev-vdW-DF2": [0.43, 0.51, 6.8, 7.7, 8.4], "r²SCAN+rVV10": [0.52, 0.56, 6.2, 7.2, 8.0], "optB88-vdW": [0.38, 0.44, 7.4, 8.3, 8.8], "RPBE": [0.33, 0.6, 5.8, 6.9, 7.7], "bonds_at_the_saddle": "Pt–F 2.07 Å, F–H 1.43 Å", "log10_prefactor": 12.2}, {"step": "F* + H* → HF*", "rev-vdW-DF2": [-0.49, 0.27, 9.8, 10.3, 10.7], "r²SCAN+rVV10": [-0.3, 0.38, 8.5, 9.3, 9.8], "optB88-vdW": [-0.53, 0.24, 10.1, 10.5, 10.8], "RPBE": [-0.74, 0.28, 9.7, 10.2, 10.6], "bonds_at_the_saddle": "F–H 1.50 Å", "log10_prefactor": 12.6}, {"step": "HF* → HF(g)", "times": "6", "rev-vdW-DF2": [0.17, 0.17, 11.4, 11.6, 11.7], "r²SCAN+rVV10": [0.24, 0.24, 10.7, 11.0, 11.2], "optB88-vdW": [0.19, 0.19, 11.2, 11.4, 11.5], "RPBE": [0.03, 0.03, 12.9, 12.9, 12.8], "log10_prefactor": 13.1}, {"step": "Pt* → Pt(s)", "reaction_energy_eV": {"rev-vdW-DF2": -1.16, "r²SCAN+rVV10": -1.13, "optB88-vdW": -1.11, "RPBE": -1.03}}]}]}, "competing_reactions": {"fastest_steps_of_each_reactant_and_ligand": {"PtF6*": [{"step": "PtF6* + H* → PtF5* + HF*", "values": "as above"}, {"step": "PtF6* → PtF5* + F*", "rev-vdW-DF2": [-0.27, 0.89, 3.9, 5.5, 6.7], "r²SCAN+rVV10": [-0.34, 0.94, 3.4, 5.1, 6.4], "optB88-vdW": [-0.25, 0.87, 4.1, 5.7, 6.9], "RPBE": [0.0, 0.94, 3.4, 5.1, 6.4], "bonds_at_the_saddle": "Pt–F 2.61 Å", "log10_prefactor": 13.4}, {"step": "PtF6* → PtF6(g)", "rev-vdW-DF2": [3.24, 3.24, -16.8, -11.0, -6.9], "r²SCAN+rVV10": [4.02, 4.02, -25.1, -17.8, -12.7], "optB88-vdW": [3.43, 3.43, -18.8, -12.6, -8.3], "RPBE": [2.19, 2.19, -5.6, -1.7, 1.0], "log10_prefactor": 17.5}], "CH3CH2OH*": [{"step": "CH3CH2OH* + F* → CH3CH2O* + HF*", "values": "as above"}, {"step": "CH3CH2OH* → CH3CH2OH(g)", "rev-vdW-DF2": [0.68, 0.68, 9.6, 10.7, 11.5], "r²SCAN+rVV10": [0.87, 0.87, 7.6, 9.0, 10.0], "optB88-vdW": [0.73, 0.73, 9.0, 10.2, 11.0], "RPBE": [-0.12, 0.0, 13.0, 13.1, 13.1], "log10_prefactor": 16.7}, {"step": "CH3CH2OH* → CH3CHOH* + H*", "rev-vdW-DF2": [-0.29, 0.58, 8.3, 9.2, 9.8], "r²SCAN+rVV10": [-0.41, 0.58, 8.3, 9.2, 9.8], "optB88-vdW": [-0.2, 0.67, 7.3, 8.3, 9.0], "RPBE": [-0.12, 0.63, 7.7, 8.6, 9.3], "bonds_at_the_saddle": "C–H 1.59 Å", "log10_prefactor": 14.2}]}, "the_precursor_alone": {"about": "One dose and purge of the precursor on the clean face at 400 °C, in rev-vdW-DF2's simulation.", "gases_given_off_less_taken_up_per_nm2": {"PtF6(g)": -9.5, "PtF4(g)": 8.7, "PtF5(g)": 1.8, "F2(g)": 0.99, "F(g)": 0.069}, "left_on_each_nm2": {"PtF3*": 2.5, "F*": 1.5, "PtF4*": 0.61, "PtF*": 0.083}, "doubt": "For its gases to leave at 400 °C, the model's crowding has to weaken their binding: F2's by at least 1.7 eV. On a real face they may stay, or react in another way.", "one_of_its_routes": "1/4 Pt(s) + PtF6(g) → PtF5(g) + 1/4 PtF4(g)", "steps": [{"step": "PtF6(g) → PtF6*", "values": "as above"}, {"step": "PtF6* → PtF5* + F*", "values": "as above"}, {"step": "PtF5* → PtF5(g)", "rev-vdW-DF2": [3.57, 3.57, -19.2, -12.8, -8.3], "r²SCAN+rVV10": [4.24, 4.24, -26.5, -18.8, -13.4], "optB88-vdW": [3.69, 3.69, -20.6, -13.9, -9.3], "RPBE": [2.23, 2.23, -5.0, -1.1, 1.7], "log10_prefactor": 18.6}, {"step": "Pt(s) → Pt*", "times": "1/4", "reaction_energy_eV": {"rev-vdW-DF2": 1.16, "r²SCAN+rVV10": 1.13, "optB88-vdW": 1.11, "RPBE": 1.03}}, {"step": "Pt* + F* → PtF*", "times": "1/4", "rev-vdW-DF2": [-0.92, 0.17, 10.7, 11.0, 11.2], "r²SCAN+rVV10": [-0.82, 0.13, 11.1, 11.4, 11.5], "optB88-vdW": [-0.91, 0.17, 10.7, 11.0, 11.2], "RPBE": [-1.07, 0.26, 9.8, 10.3, 10.6], "bonds_at_the_saddle": "Pt–F 4.72 Å", "log10_prefactor": 12.5}, {"step": "PtF* + F* → PtF2*", "times": "1/4", "rev-vdW-DF2": [0.01, 0.29, 9.1, 9.6, 10.0], "r²SCAN+rVV10": [-0.13, 0.33, 8.7, 9.3, 9.7], "optB88-vdW": [-0.04, 0.26, 9.4, 9.9, 10.2], "RPBE": [0.24, 0.31, 8.9, 9.5, 9.9], "bonds_at_the_saddle": "Pt–F 2.04 Å", "log10_prefactor": 12.2}, {"step": "PtF2* + F* → PtF3*", "times": "1/4", "rev-vdW-DF2": [-0.32, 0.6, 6.1, 7.2, 8.0], "r²SCAN+rVV10": [-0.26, 0.61, 6.0, 7.1, 7.9], "optB88-vdW": [-0.32, 0.59, 6.2, 7.3, 8.0], "RPBE": [-0.42, 0.71, 4.9, 6.2, 7.2], "bonds_at_the_saddle": "Pt–F 2.33 Å", "log10_prefactor": 12.5}, {"step": "PtF3* + F* → PtF4*", "times": "1/4", "rev-vdW-DF2": [0.02, 0.65, 5.4, 6.6, 7.4], "r²SCAN+rVV10": [-0.02, 0.63, 5.6, 6.8, 7.6], "optB88-vdW": [-0.05, 0.64, 5.6, 6.7, 7.6], "RPBE": [0.09, 0.77, 4.1, 5.5, 6.6], "bonds_at_the_saddle": "Pt–F 2.40 Å", "log10_prefactor": 12.3}, {"step": "PtF4* → PtF4(g)", "times": "1/4", "rev-vdW-DF2": [2.74, 2.74, -11.7, -6.8, -3.4], "r²SCAN+rVV10": [3.36, 3.36, -18.2, -12.2, -7.9], "optB88-vdW": [2.87, 2.87, -13.0, -7.9, -4.3], "RPBE": [1.48, 1.48, 1.7, 4.3, 6.1], "log10_prefactor": 17.3}]}, "by_thermodynamics": {"about": "Each reactant's most favourable overall reaction by itself or with the film, whatever its rate, among the calculated solids and this network's gases, by rev-vdW-DF2's free energy at 300 °C.", "PtF6": {"reaction": "1/2 Pt(s) + PtF6(g) → 3/2 PtF4(s)", "electronic energy, and free energy at 200, 300 and 400 °C with each gas at 1 bar, in eV": {"rev-vdW-DF2": [-2.08, -0.97, -0.75, -0.54], "r²SCAN+rVV10": [-2.85, -1.74, -1.52, -1.31], "optB88-vdW": [-2.51, -1.4, -1.18, -0.97], "RPBE": [-0.98, 0.13, 0.35, 0.56]}, "agreement": "The functionals disagree on the sign at 300 °C, where they differ by up to 1.87 eV, or 197% of its mean size."}, "CH3CH2OH": {"reaction": "CH3CH2OH(g) → 1/2 CO2(g) + 3/2 CH4(g)", "electronic energy, and free energy at 200, 300 and 400 °C with each gas at 1 bar, in eV": {"rev-vdW-DF2": [-0.68, -1.36, -1.48, -1.6], "r²SCAN+rVV10": [-0.68, -1.36, -1.48, -1.6], "optB88-vdW": [-0.71, -1.4, -1.52, -1.63], "RPBE": [-0.92, -1.61, -1.72, -1.84]}, "agreement": "The functionals agree on the sign at 300 °C, where they differ by up to 0.24 eV, or 15% of its mean size."}}, "decomposition_in_the_gas": {"method": "Single points in Gaussian bases in our DFT code, on PBE0-D3(BJ) structures, for the single steps that a search with the learned potential OrbMol-v2 found likeliest. Saddles have transition-state theory's rates, and bonds that break without one a ceiling, from rejoining at every collision. The rates are for 10 Pa of the vapour in 100 Pa of N2, and are forward ones alone, so less is lost where the products rejoin. Surfaces, chains and routes of several steps aren't counted, and can be far faster. Against 5 measured rates of silanes' and aluminium alkyls' eliminations at high pressure, the rates were off by a mean factor of 18.1 in ωB97M-V, 19.8 in PBE0-D3(BJ) and 86.0 in r²SCAN-D4. As free-energy barriers, in ωB97M-V, 8 differences between them of over 0.2 eV (0.68 on average) were 29% off, and 100% had the right sign. So ωB97M-V missed our pass mark (tenfold, with differences under 50% off and 85% right in sign). No transition metal's rate was checked, nor the slowing at low pressure. These rates aren't in the simulation.", "PtF6": {"fastest_at_400_°C": "PtF6 → PtF5 + F", "log10 of a ceiling on the calculated channels' forward rate per second at 200, 300 and 400 °C": {"ωB97M-V": [-3.0, -0.1, 1.7], "PBE0-D3(BJ)": [-5.3, -1.9, 0.3], "r²SCAN-D4": [-11.3, -6.4, -3.2], "ωB97M(2)": [-4.5, -1.3, 0.8], "CCSD(T)": [-3.0, -0.2, 1.7]}}, "CH3CH2OH": {"fastest_at_400_°C": "CH3CH2OH → C2H4 + H2O", "log10 of the calculated channels' forward rate per second at 200, 300 and 400 °C": {"ωB97M-V": [-16.4, -11.2, -7.5], "PBE0-D3(BJ)": [-16.1, -10.9, -7.2], "r²SCAN-D4": [-14.7, -9.7, -6.2], "ωB97M(2)": [-16.9, -11.6, -7.8], "CCSD(T)": [-17.1, -11.8, -7.9]}}}}, "simulated_growth": {"about": "Simulated every 25 °C. Growth is the metal's atoms a nm² in the last cycle, and counts from 0.15. It's unlimited, as in chemical vapour deposition, if it's over 30 or if a dose of the precursor by itself still deposits over a quarter as much after 200 to 1,900 s of it, on the shared steps, which lack any traps or routes that this cycle's add. That deposit may then still be changing, by tenfold or more. What one reactant deposits otherwise is named at about that share, and etching is a net loss of the metal. Such rates assume an endless supply of gas. Self-limited growth needn't be saturated, since the cycle may clear the residues that stop a reactant by itself. A window is where growth is self-limited, the metal's share of the deposit is within 9 at.% of the film's, the precursor doesn't go on depositing with its residues, and no foreign solid is named. One is named only if it's favoured at the end of every dose (in unlimited growth, of the precursor's), among the elements and the incomplete set of compounds, nearly all binary, that were calculated. The face also has to hold over one atom a nm² of each of its foreign elements, even if only in whole ligands, so a solid may be favoured within a window too. Of several, the one that gains most for each of its atoms is named, though another may be more stable. Where the cycles swing, and no solid passes that test in all of them, one that passes it in over half of them is named. All four functionals put every checked deposition from a halide, a carbonyl or RuO4 too far uphill, by about half of its enthalpy's mean size, so a lack of growth, or etching, may be false even where they agree.", "doubt": "PtF4 or PtF5 leaves as fast as its vapour pressure in the model allows at 50 to 75 °C in rev-vdW-DF2; 175 to 200 °C in r²SCAN+rVV10; 100 to 150 °C in optB88-vdW. That rate is an upper bound, and the pressure can be several powers of ten off, so any etching, onset or end of growth there is unsure.", "rev-vdW-DF2": {"outcomes": {"50 °C": "no growth of Pt, with solid PtF4 favoured", "75 °C": "no growth of Pt, with solid C favoured", "100 °C": "self-limited growth, with solid C favoured", "125 to 350 °C": "no growth of Pt, with solid C favoured", "375 to 650 °C": "etching, with solid C favoured"}, "°C": [100, 150, 200, 250, 300, 350, 400], "Pt in a cycle": [0.48, 0, 0, 0, 0, -0.061, -2.5], "Pt from the precursor alone": [0, 0, 0, 0, 0, -4.3, -4.1], "still_changing_in_the_last_cycle": "100 °C", "at_75_°C_where_the_cycles_give_no_growth": {"left_on_each_nm2": {"CHCO*": 5.6, "CH*": 0.29, "PtF*": 0.18, "CCO*": 0.072}, "most_limiting_step": "CH3CH2OH* + F* → CH3CH2O* + HF*, in the dose and purge of CH3CH2OH. Its barrier on the bare face is 0.00 eV. Made ten times faster both ways, it raises the growth a few cycles later from 0.011 to 0.14, the most of 25 tried that pile up no residue. Over the last 20 of 200 more cycles the mean growth is 0.064 with that haste, and 0.011 without."}}, "r²SCAN+rVV10": {"outcomes": {"50 to 100 °C": "no growth of Pt, with solid PtF4 favoured", "125 to 150 °C": "no growth of Pt", "175 to 375 °C": "no growth of Pt, with solid C favoured", "400 to 650 °C": "etching, with solid C favoured"}, "°C": [100, 150, 200, 250, 300, 350, 400], "Pt in a cycle": [0, 0, 0, 0, 0, -0.013, -1.4], "Pt from the precursor alone": [0, 0, 0, 0, 0, -4.1, -4.1], "earlier_cycles_that_did_grow_where_the_last_doesn't,_if_ten_or_more": {"175 °C": 21}, "at_375_°C_where_the_cycles_give_no_growth": {"left_on_each_nm2": {"CH2C*": 2.2, "C*": 1.4, "CHC*": 1.2, "C2*": 0.18}}}, "optB88-vdW": {"outcomes": {"50 to 100 °C": "no growth of Pt, with solid PtF4 favoured", "125 °C": "self-limited growth, with solid C favoured", "150 to 325 °C": "no growth of Pt, with solid C favoured", "350 to 650 °C": "etching, with solid C favoured"}, "°C": [100, 150, 200, 250, 300, 350, 400], "Pt in a cycle": [0, 0, 0, 0, -0.012, -0.39, -2.6], "Pt from the precursor alone": [0, 0, 0, 0, -4.0, -4.2, -4.2], "still_changing_in_the_last_cycle": "125 °C", "earlier_cycles_that_did_grow_where_the_last_doesn't,_if_ten_or_more": {"150 °C": 10}, "where_the_layer_swings_from_cycle_to_cycle_so_that_the_last_ones'_mean_is_given": "300 °C", "at_100_°C_where_the_cycles_give_no_growth": {"left_on_each_nm2": {"PtF6*": 1.6, "PtF4*": 1.3, "PtF3*": 1.2}, "most_limiting_step": "CH3CH2OH* + F* → CH3CH2O* + HF*, in the dose and purge of CH3CH2OH. Its barrier on the bare face is 0.01 eV. Made ten times faster both ways, it raises the growth a few cycles later from 2.6e-08 to 4.3, the most of 11 tried that pile up no residue. Over the last 20 of 200 more cycles the mean growth is 0.99 with that haste, and 2.7e-08 without."}}, "RPBE": {"outcomes": {"50 °C": "no growth of Pt, with solid PtF4 favoured", "75 to 100 °C": "no growth of Pt", "125 to 650 °C": "etching"}, "°C": [100, 150, 200, 250, 300, 350, 400], "Pt in a cycle": [-0.054, -1.4, -3.2, -9.4, -210, -3300, -46000], "Pt from the precursor alone": [0, 0, -0.11, -10, -220, -3400, -47000], "at_100_°C_where_the_cycles_give_no_growth": {"left_on_each_nm2": {"F*": 4.2}}}, "rev-vdW-DF2, if every adsorbate crowds every other": {"50 °C": "no growth of Pt, with solid PtF4 favoured", "75 to 125 °C": "self-limited growth, with solid C favoured", "150 to 300 °C": "no growth of Pt, with solid C favoured", "325 °C": "etching, with solid C favoured", "350 °C": "no growth of Pt, with solid C favoured", "375 to 650 °C": "etching, with solid C favoured"}, "rev-vdW-DF2, if a metal atom can join or leave the film with one halogen, as at a kink": {"50 °C": "no growth of Pt, with solid PtF4 favoured", "75 °C": "no growth of Pt, with solid C favoured", "100 °C": "self-limited growth, with solid C favoured", "125 to 650 °C": "etching, with solid C favoured"}}, "one_simulated_cycle": {"about": "Cycle 100 of rev-vdW-DF2's simulation at 100 °C, on each nm². Only the largest amounts are given.", "doses": [{"dose": "PtF6", "gases_given_off_less_taken_up": {"PtF6(g)": -0.97, "PtF4(g)": 0.49, "CO(g)": 0.36, "C2H2(g)": 0.3, "HF(g)": 0.053}, "left_after_its_purge": {"CHCO*": 3.2, "CH2C*": 1.3, "F*": 1.0, "CCO*": 0.48, "PtF6*": 0.44, "CH*": 0.2}}, {"dose": "CH3CH2OH", "gases_given_off_less_taken_up": {"HF(g)": 3.8, "CH3CH2OH(g)": -1.6, "CH3CHO(g)": 1.0, "H2(g)": 0.65, "CO(g)": 0.26}, "left_after_its_purge": {"CHCO*": 3.1, "CH2C*": 1.3, "CH*": 0.81, "CCO*": 0.49, "CO*": 0.36}}], "atoms_still_piling_up_in_each_cycle": {"H": 0.0087}}, "simulated_window_up_to_400_°C": {"rev-vdW-DF2": "none", "r²SCAN+rVV10": "none", "optB88-vdW": "none", "RPBE": "none", "agreement": "No functional has one.", "rev-vdW-DF2, if every adsorbate crowds every other": "none", "rev-vdW-DF2, if the steps whose tops weren't found have no barrier": "none", "rev-vdW-DF2, if a metal atom can join or leave the film with one halogen, as at a kink": "none", "self-limited growth, without the window's other conditions": {"rev-vdW-DF2": "100 °C", "r²SCAN+rVV10": "none", "optB88-vdW": "125 °C", "RPBE": "none"}}}